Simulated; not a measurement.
{"material": "amorphous Be₀.₇La₀.₃O₁.₁₅ on 4H-SiC", "family": "amorphous insulators on GaN and silicon carbide", "design": {"channel": "4H-SiC", "host": "Be", "guest": "La", "share": 0.3, "nitrogen": 0}, "what": "one cell of amorphous Be₀.₇La₀.₃O₁.₁₅", "formula": "Be42La18O69", "method": "Quenched from the melt with the learned potential PET-MAD, which also gave the vibrations, and relaxed with its cell in r²SCAN (our DFT code). The gap with vibrations is from one snapshot, so its difference from the gap at rest is noisy. A gap is at Γ. It passes over one filled level for every 20 anions, and up to as many empty ones that are spread over fewer than ten atoms. The optical permittivity is from r²SCAN in VASP.", "check_against_measurements": {"summary": "Barriers for holes were compared with 18 photoemission values from three groups, mostly of simple oxides on GaN. A change of insulator within one group's values was 0.63 eV off, against 1.03 eV for predicting no change, but among the metal oxides alone it was hardly better than predicting no change. Barriers for electrons failed the same check (1.6 eV off, no better than no change), and oxynitrides, the interface's own dipole and the other properties are unchecked.", "properties": {"barrier for holes": {"bar": "missed, with an error in a change of 0.63 eV, where 0.5 was allowed and predicting no change gives 1.03", "least_change_taken_as_resolved": "0.65 eV"}}, "failed": {"barrier for electrons": "an error in a change of 1.63 eV, against a bar of 0.50 and 1.60 for predicting no change"}}, "known_limit": "Against 12 measured cases on GaN and SiC, ten of this method's conduction edges were within about 0.8 eV, as often high as low. MgO's was about 3 eV too low, and that of an oxide of Al and Ti 1.5 eV too high. So a change in the barrier for electrons between insulators was no better than predicting none.", "caveats": ["By our own rule, a cell is partly crystallised if its cations' strongest Bragg peak is over half a perfect crystal's. Glassy ones have 0.15 to 0.4 of it, and some lie between.", "The hybrid's gaps of these glasses can miss those of real films by about 2 eV either way. Silica's is 9.9 eV against a measured 8.9 (Afanas'ev and Stesmans, 2000), and MgO's barriers on GaN are 2.3 eV for holes and 0.1 for electrons, against a measured 1.2 and 2.8 (Supardan and colleagues, 2019)."], "quench_ps": 14.7, "partly_crystallised": false, "density_g_cm3": 4.533, "optical_permittivity_zz": 3.396, "gap_ev": {"r2scan": 4.376, "hse06": 5.505, "dielectric_dependent_pbe0": 6.657, "dielectric_dependent_pbe0_with_vibrations": 6.248}, "cations": {"Be": {"anions_around": 3.571, "median_bond_angstrom": 1.613}, "La": {"anions_around": 7.667, "median_bond_angstrom": 2.528}}, "largest_force_left_ev_angstrom": 0.014, "structure_from_learned_potential": {"lattice_angstrom": [[11.368, 0.0, 0.0], [0.0, 11.368, 0.0], [0.0, 0.0, 11.368]], "sites_fractional": [["O", 0.9522, 0.23, 0.7885], ["La", 0.432, 0.3984, 0.9868], ["O", 0.9335, 0.6319, 0.8871], ["Be", 0.3008, 0.9106, 0.374], ["O", 0.7253, 0.2846, 0.7142], ["O", 0.4087, 0.8192, 0.4161], ["O", 0.0536, 0.019, 0.125], ["O", 0.5921, 0.0988, 0.2896], ["Be", 0.157, 0.7262, 0.2861], ["Be", 0.1867, 0.322, 0.1548], ["O", 0.4126, 0.5423, 0.1962], ["O", 0.6984, 0.0165, 0.5608], ["O", 0.0638, 0.2619, 0.5682], ["O", 0.7823, 0.0195, 0.9852], ["La", 0.8813, 0.4145, 0.079], ["O", 0.7, 0.5276, 0.6731], ["Be", 0.6881, 0.3634, 0.9406], ["O", 0.5219, 0.8834, 0.2236], ["Be", 0.0241, 0.9132, 0.0128], ["Be", 0.5198, 0.8694, 0.3622], ["Be", 0.829, 0.2866, 0.8209], ["Be", 0.9575, 0.8834, 0.5919], ["La", 0.493, 0.5482, 0.718], ["Be", 0.3857, 0.3975, 0.2612], ["Be", 0.2344, 0.0917, 0.4152], ["Be", 0.1396, 0.9435, 0.5918], ["O", 0.9358, 0.6231, 0.55], ["Be", 0.1944, 0.294, 0.5416], ["La", 0.0705, 0.75, 0.808], ["Be", 0.1046, 0.145, 0.1996], ["O", 0.3097, 0.7233, 0.7969], ["O", 0.4731, 0.3956, 0.3714], ["O", 0.7638, 0.237, 0.9424], ["O", 0.8122, 0.4125, 0.2717], ["Be", 0.2065, 0.7032, 0.0494], ["O", 0.8437, 0.408, 0.5422], ["O", 0.6605, 0.6936, 0.2381], ["O", 0.2489, 0.0719, 0.9055], ["O", 0.4443, 0.6006, 0.9229], ["Be", 0.9483, 0.4936, 0.8425], ["La", 0.5035, 0.604, 0.3841], ["O", 0.0826, 0.8048, 0.5834], ["O", 0.0305, 0.4608, 0.3659], ["O", 0.1783, 0.2913, 0.7586], ["Be", 0.2768, 0.5596, 0.2323], ["Be", 0.9935, 0.1463, 0.5813], ["Be", 0.7785, 0.2834, 0.5808], ["Be", 0.0405, 0.3161, 0.7074], ["O", 0.0347, 0.9836, 0.8806], ["Be", 0.7373, 0.491, 0.5473], ["O", 0.7778, 0.1678, 0.1688], ["O", 0.1921, 0.6011, 0.949], ["O", 0.5951, 0.3983, 0.8389], ["O", 0.9056, 0.8307, 0.0268], ["La", 0.8532, 0.0325, 0.7742], ["O", 0.2263, 0.3746, 0.0273], ["La", 0.099, 0.2139, 0.9474], ["O", 0.6447, 0.9567, 0.7736], ["O", 0.868, 0.8574, 0.4843], ["La", 0.5709, 0.0406, 0.9619], ["Be", 0.5719, 0.843, 0.793], ["O", 0.6494, 0.8539, 0.4033], ["Be", 0.5999, 0.9976, 0.6486], ["Be", 0.3, 0.5972, 0.8639], ["Be", 0.3876, 0.759, 0.908], ["O", 0.2324, 0.18, 0.1469], ["O", 0.4306, 0.299, 0.1705], ["La", 0.3395, 0.1482, 0.7281], ["O", 0.2075, 0.8556, 0.2819], ["Be", 0.4844, 0.026, 0.2396], ["O", 0.6934, 0.2464, 0.4673], ["O", 0.3384, 0.7677, 0.0384], ["O", 0.8084, 0.0494, 0.3732], ["O", 0.8936, 0.8463, 0.7127], ["O", 0.0021, 0.4559, 0.7129], ["O", 0.3116, 0.4767, 0.7956], ["O", 0.6922, 0.5804, 0.4594], ["O", 0.505, 0.8391, 0.9093], ["Be", 0.1585, 0.475, 0.3456], ["O", 0.8154, 0.4257, 0.8609], ["O", 0.0304, 0.4256, 0.9395], ["O", 0.1885, 0.6474, 0.1784], ["Be", 0.1506, 0.4746, 0.9726], ["Be", 0.8147, 0.9182, 0.0731], ["La", 0.3597, 0.8262, 0.6153], ["O", 0.4846, 0.2892, 0.653], ["Be", 0.7306, 0.0589, 0.2545], ["O", 0.0175, 0.0143, 0.594], ["O", 0.8858, 0.6087, 0.1181], ["O", 0.0435, 0.2746, 0.1606], ["O", 0.5051, 0.1914, 0.8569], ["La", 0.5261, 0.6961, 0.0914], ["Be", 0.6668, 0.8337, 0.2599], ["Be", 0.9413, 0.4939, 0.5979], ["O", 0.1082, 0.1182, 0.339], ["Be", 0.7522, 0.939, 0.4506], ["O", 0.438, 0.0749, 0.1116], ["Be", 0.7893, 0.1447, 0.0397], ["Be", 0.164, 0.9926, 0.8358], ["Be", 0.2852, 0.5323, 0.5088], ["O", 0.8647, 0.1729, 0.5649], ["O", 0.2101, 0.9517, 0.7157], ["O", 0.3602, 0.0383, 0.3274], ["Be", 0.3661, 0.1822, 0.1552], ["Be", 0.7166, 0.4254, 0.7615], ["La", 0.7528, 0.7344, 0.6097], ["O", 0.2483, 0.5749, 0.383], ["Be", 0.027, 0.7125, 0.4975], ["O", 0.7535, 0.9224, 0.1931], ["O", 0.6478, 0.4076, 0.0616], ["La", 0.0018, 0.9401, 0.327], ["La", 0.8602, 0.6066, 0.3215], ["O", 0.2785, 0.1954, 0.5032], ["Be", 0.2325, 0.4094, 0.7122], ["La", 0.262, 0.951, 0.1073], ["O", 0.1285, 0.8191, 0.0031], ["O", 0.2249, 0.9636, 0.4841], ["La", 0.9437, 0.2873, 0.3717], ["Be", 0.9075, 0.6903, 0.0127], ["O", 0.2349, 0.4232, 0.5737], ["O", 0.5573, 0.756, 0.6921], ["Be", 0.7613, 0.1214, 0.4866], ["Be", 0.5729, 0.2778, 0.7582], ["La", 0.6362, 0.3086, 0.248], ["O", 0.4684, 0.0152, 0.6249], ["O", 0.2393, 0.4065, 0.2553], ["O", 0.3865, 0.6085, 0.5584], ["La", 0.4894, 0.1894, 0.4714], ["O", 0.0383, 0.7266, 0.3605]]}, "structure_after_r2scan": {"lattice_angstrom": [[11.391, -0.011, -0.05], [-0.011, 11.06, 0.144], [-0.05, 0.144, 11.583]], "sites_fractional": [["O", 0.9438, 0.2291, 0.7949], ["La", 0.4309, 0.372, 0.9883], ["O", 0.9365, 0.6348, 0.8926], ["Be", 0.3098, 0.9277, 0.3714], ["O", 0.7188, 0.2832, 0.7195], ["O", 0.4214, 0.8417, 0.4184], ["O", 0.0593, 0.0197, 0.119], ["O", 0.6051, 0.0953, 0.2831], ["Be", 0.1727, 0.7154, 0.2994], ["Be", 0.1895, 0.3199, 0.1558], ["O", 0.4149, 0.5407, 0.192], ["O", 0.6989, 0.9972, 0.556], ["O", 0.0496, 0.2701, 0.5735], ["O", 0.7755, 0.0141, 0.9913], ["La", 0.8826, 0.4072, 0.0838], ["O", 0.6948, 0.5302, 0.6712], ["Be", 0.6856, 0.3695, 0.9424], ["O", 0.5351, 0.8803, 0.2207], ["Be", 0.031, 0.9133, 0.0092], ["Be", 0.5341, 0.879, 0.3588], ["Be", 0.8212, 0.2857, 0.8264], ["Be", 0.9623, 0.8838, 0.5877], ["La", 0.4828, 0.5408, 0.7138], ["Be", 0.3882, 0.4016, 0.263], ["Be", 0.2017, 0.1063, 0.4336], ["Be", 0.1427, 0.9458, 0.5912], ["O", 0.9344, 0.6216, 0.5441], ["Be", 0.1774, 0.3098, 0.5452], ["La", 0.0769, 0.7442, 0.8028], ["Be", 0.1056, 0.1443, 0.2007], ["O", 0.3177, 0.7176, 0.795], ["O", 0.4683, 0.4038, 0.3765], ["O", 0.7549, 0.2371, 0.9455], ["O", 0.8096, 0.4088, 0.2739], ["Be", 0.2117, 0.7045, 0.0422], ["O", 0.8364, 0.4064, 0.5456], ["O", 0.6677, 0.6863, 0.2304], ["O", 0.252, 0.0714, 0.9048], ["O", 0.4404, 0.5841, 0.9249], ["Be", 0.9435, 0.4942, 0.8472], ["La", 0.4979, 0.6168, 0.3805], ["O", 0.0889, 0.8038, 0.5789], ["O", 0.0313, 0.4558, 0.3605], ["O", 0.1675, 0.2894, 0.7584], ["Be", 0.2782, 0.5517, 0.1994], ["Be", 0.9854, 0.1486, 0.5885], ["Be", 0.7708, 0.2807, 0.5881], ["Be", 0.0307, 0.3175, 0.7155], ["O", 0.0354, 0.9865, 0.8788], ["Be", 0.7287, 0.4902, 0.5484], ["O", 0.7876, 0.1717, 0.1675], ["O", 0.1925, 0.5996, 0.9472], ["O", 0.5931, 0.4011, 0.8402], ["O", 0.915, 0.831, 0.0333], ["La", 0.8528, 0.0269, 0.7752], ["O", 0.227, 0.3724, 0.0295], ["La", 0.0958, 0.205, 0.9527], ["O", 0.6457, 0.958, 0.7698], ["O", 0.8781, 0.857, 0.478], ["La", 0.5663, 0.0324, 0.9554], ["Be", 0.5778, 0.8377, 0.788], ["O", 0.6616, 0.8452, 0.3961], ["Be", 0.6009, 0.9966, 0.6444], ["Be", 0.3035, 0.5885, 0.8677], ["Be", 0.3956, 0.7507, 0.9054], ["O", 0.2338, 0.1759, 0.1558], ["O", 0.4293, 0.2921, 0.1888], ["La", 0.3334, 0.1536, 0.7276], ["O", 0.218, 0.8569, 0.2903], ["Be", 0.5005, 0.025, 0.2266], ["O", 0.6822, 0.2416, 0.4776], ["O", 0.3482, 0.7651, 0.032], ["O", 0.8129, 0.0584, 0.3772], ["O", 0.8977, 0.8421, 0.7051], ["O", 0.9945, 0.4611, 0.7183], ["O", 0.306, 0.4677, 0.7988], ["O", 0.6832, 0.5795, 0.4579], ["O", 0.519, 0.8233, 0.9047], ["Be", 0.1562, 0.4859, 0.3373], ["O", 0.81, 0.4297, 0.8634], ["O", 0.0279, 0.4206, 0.9404], ["O", 0.1929, 0.6535, 0.1732], ["Be", 0.1485, 0.4708, 0.9712], ["Be", 0.8215, 0.9155, 0.0784], ["La", 0.3615, 0.8308, 0.6126], ["O", 0.4804, 0.3035, 0.6536], ["Be", 0.742, 0.0612, 0.2556], ["O", 0.0222, 0.0174, 0.5943], ["O", 0.8947, 0.6038, 0.1212], ["O", 0.0461, 0.275, 0.1604], ["O", 0.4968, 0.1945, 0.8546], ["La", 0.5405, 0.6761, 0.0802], ["Be", 0.6742, 0.8283, 0.2546], ["Be", 0.9348, 0.4932, 0.6005], ["O", 0.0971, 0.1176, 0.3407], ["Be", 0.761, 0.9363, 0.444], ["O", 0.4464, 0.0781, 0.1039], ["Be", 0.7828, 0.1428, 0.0414], ["Be", 0.167, 0.9893, 0.8378], ["Be", 0.2728, 0.5476, 0.5092], ["O", 0.8543, 0.1654, 0.5779], ["O", 0.2101, 0.9518, 0.7171], ["O", 0.3754, 0.0526, 0.3041], ["Be", 0.3661, 0.1629, 0.192], ["Be", 0.7124, 0.4293, 0.7634], ["La", 0.7489, 0.7387, 0.6004], ["O", 0.233, 0.5925, 0.3865], ["Be", 0.0264, 0.7134, 0.4935], ["O", 0.7758, 0.9186, 0.2036], ["O", 0.6411, 0.4093, 0.0619], ["La", 0.997, 0.9294, 0.3106], ["La", 0.8588, 0.6043, 0.323], ["O", 0.2604, 0.2122, 0.5007], ["Be", 0.2209, 0.4128, 0.7152], ["La", 0.2704, 0.9448, 0.1102], ["O", 0.1376, 0.8227, 0.9937], ["O", 0.2334, 0.977, 0.4858], ["La", 0.9397, 0.2799, 0.3755], ["Be", 0.9178, 0.6885, 0.0169], ["O", 0.2214, 0.4383, 0.5804], ["O", 0.5562, 0.7587, 0.6846], ["Be", 0.755, 0.1166, 0.4928], ["Be", 0.5687, 0.2813, 0.7593], ["La", 0.6346, 0.3069, 0.2505], ["O", 0.4703, 0.0271, 0.625], ["O", 0.2394, 0.4166, 0.2506], ["O", 0.3821, 0.6172, 0.5524], ["La", 0.4771, 0.203, 0.4726], ["O", 0.0403, 0.7261, 0.3575]]}, "run_times": ["r²SCAN and HSE06 on the channel's crystal in our DFT code (8 atoms): 8 s on 16 vCPUs (Intel Xeon).", "melt, quench and vibrations of the glass with PET-MAD, 6 runs (129 atoms): 2,774 to 3,009 s each on 4 vCPUs (AMD EPYC).", "r²SCAN relaxation of the glass in our DFT code, 6 runs (129 atoms): 213 to 464 s each on 16 vCPUs (AMD EPYC, Intel Xeon).", "levels of the glass in our DFT code, once with HSE06 and twice with dielectric-dependent PBE0, 6 runs (129 atoms): 229 to 921 s each on 16 vCPUs (AMD EPYC, Intel Xeon).", "melt and quench of the insulator on the channel with PET-MAD, 10 runs (294 atoms): 1,230 to 1,752 s each on 16 vCPUs (AMD EPYC, Intel Xeon).", "r²SCAN relaxation of the stack in our DFT code, 10 runs (390 atoms): 127 to 499 s each on 16 vCPUs (AMD EPYC, Intel Xeon)."]}